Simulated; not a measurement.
{"series": "Guests put into the same voids of amorphous Ni₅₀Ta₅₀, in which only the guest changes", "guest": "Pt", "host": "amorphous Ni₅₀Ta₅₀", "what": "One extra Pt atom, put in turn into each cell's roomiest void and the roomiest that lies 4.5 Å or more from that, and the lowest way that was found out of the place in which it comes to rest. That can be the site of a host atom, which it has pushed away. These are single hops, often uphill or with neighbours moving too, and not a path across the film.", "method": "Plane-wave PAW DFT in our DFT code, in neutral cells at the host's own lattice, with a Gaussian smearing of 0.1 eV and no vibrational terms. r²SCAN relaxed the atoms to about 0.025 eV/Å, and ran climbing-image elastic bands to 0.06, at the one k-point (¼, ¼, ¼) and without the program's default test that a top has only one unstable direction. Its energies are single points with a search for lower electronic states, on a shifted 2×2×2 mesh, with a smooth cutoff centred on 570 eV, and are extrapolated to no smearing. PBEsol and RPBE have the same structures, scaled to the host's volume in that functional, with no relaxation or search of their own, so a very low barrier can come out negative. They start from r²SCAN's state, or for a foreign guest from V to Ni afresh, with a moment on it.", "search": "The learned potential PET-MAD-S 1.6 let the guest fall, up to six times, to any lower state that it found within 2 Å or behind a barrier under 0.3 eV. It then pulled it in up to 16 directions until it rested in a well 2 Å or more away, and relaxed up to six of those paths. r²SCAN ran up to four of the lowest. From r²SCAN's start, another learned potential then made bands to up to 32 points around the guest, and r²SCAN ran up to three of the lowest. Where r²SCAN met a lower start, both searches proposed again from there, for up to six rounds in all. r²SCAN's lowest band from the last start that moves the guest 1.8 Å or more is given, with any that ends in a well preferred. In 3 of the voids a like guest's result pointed to a much lower path or site, so its path, or its whole structure with this guest in its place, was tried too, with more rounds from any lower start. ", "definitions": "The solution energy is the cell's with the guest, less the host's and that of an atom of the guest's element. Where the host relaxed to a lower state once the guest was taken out, that state is the reference (host_settled_by_eV). The barrier is the path's top over its start, and the top over the element is the sum of those two. Any settling of the glass along the path counts in its top and end. An element's reference is its crystal, relaxed in each functional: face-centred cubic Pt. A rate is (kT/h) exp(−barrier/kT), with that prefactor assumed, for a guest that is already at the start. It ignores the hop back, and so is no rate of diffusion. Neighbours lie within 0.45 Å of the sum of the two covalent radii. Charges and volumes are Bader's, and are null where the program warned of unstable basins at or beside the guest, and for Be, whose charges proved erratic. Moments are Hirshfeld's, and in a host that is otherwise no magnet a small one on the cell alone may be an artefact. atoms_near lists those within 3.6 Å of the guest, by their x, y and z from it in Å. band is at the one k-point, and gives each image's distance of the guest from its start in Å, and its energy in eV. Of the other bands, an unfinished one was usually stopped as too high, so its top is no saddle, and one to no well ends under 0.05 eV below its top. band's_warnings are the program's own codes. estimated_change_at_a_relaxed_volume_eV comes from the pressures and the bulk modulus, and isn't included in any value.", "lab_check": "This missed its check. In 16 scored cases in glasses of metals alone, the main method's mean barrier was on average 48% from the measured activation energy of diffusion (Hahn et al., 1987; Dörner and Mehrer, 1991; Sharma et al., 1994; Faupel et al., 2003; Rigoni et al., 2024), and too low in all, where our mark was 20%. So these single hops' barriers and rates shouldn't be taken for those of long-range diffusion. Changes between guests in one glass were off by a mean of 0.18 eV, or 65% of their measured size, and 8 of the 8 over 0.3 eV had the right sign. Ag's mean barrier in CuZr was 32% over a doubtful measurement that we had set aside beforehand. No solution energy was checked.", "known_errors": "Sites differ, so in nitrides and carbides a case's mean solution energy has a standard error of about 0.24 eV (34% of its typical size), and its mean barrier one of 0.23 eV (18%). In other hosts those are 0.16 eV (26%) and 0.18 eV (16%). A missed path leaves a barrier too high, and a missed site leaves a solution energy too high and usually its barrier too low. A settling of the glass that no run exposed counts as binding, and leaves a solution energy too low. The later rounds of the search lowered the first round's top by over 0.1 eV in 161 of 791 voids. In 5% of hops the motion across the top is chiefly the host's, so the barrier of the guest's own step may differ. In 15 cases, a search twice as hard from another seed moved 90 solution energies by a mean of 0.24 eV (31% of their mean size): 22 down and 14 up by over 0.1 eV, and at worst by 2.0. It moved 88 barriers by a mean of 0.29 eV (22% of their mean size): 22 down and 24 up by over 0.1 eV, and at worst by 2.5. It moved those 15 cases' mean barriers by a mean of 0.16 eV (12% of their mean size). Going from the one k-point to the mesh moved 1309 barriers of voids and vacancies by a mean of 0.05 eV (5% of their mean size), and a 3×3×3 mesh then moved 16 voids' barriers by a mean of 0.02 eV (1% of their mean size). VASP's r²SCAN, on the same structures, differed from 23 barriers by a mean of 0.005 eV (0.5% of their mean size). The test of a top's order left 13 voids' barriers unchanged, 12 of them in metallic glasses. Three more, in trial cells of nitrides, gave no comparison, as the repeat found a lower start. No larger cell was tried.", "the_host": {"cells": "3 periodic cells with no surface, chosen from four or five for a low energy and no strong Bragg peak, though so small a cell can be partly ordered or demixed. Learned potentials quenched them from the melt (NEP89, under 1 GPa, at about 2 and 8 K/ps). The learned PET-MAD-S 1.6 annealed each briefly and kept whichever of 450 or more local disturbances, swaps of unlike atoms among them, lowered it, and r²SCAN relaxed it to about zero stress. Such a glass can still settle further, and a deposited film can be more porous, less pure or crystalline.", "atoms_in_a_cell": {"Ni": 50, "Ta": 50}, "in_r²SCAN_without_spin": {"density_g_cm3": 13.91, "one_cell's_rough_bulk_modulus_GPa": 230, "states_at_the_Fermi_level_per_eV_and_atom": 0.83, "mean_Bader_charges_e": {"Ni": -0.81, "Ta": 0.81}}}, "over_the_voids": {"solution_energy_eV": {"count": 6, "r²SCAN's_range": [-1.31, -0.34], "r²SCAN's_standard_error": 0.16, "methods'_agreement_beyond_0.05_eV": {"on_each_member's_sign": {"agree": 6, "disagree": 0}, "on_each_pair's_order": {"agree": 14, "disagree": 0, "too_close_to_tell": 1}}}, "barrier_eV": {"count": 6, "r²SCAN's_range": [0.84], "r²SCAN's_standard_error": 0.44, "methods'_agreement_beyond_0.05_eV": {"on_each_member's_sign": {"agree": 6, "disagree": 0}, "on_each_pair's_order": {"agree": 15, "disagree": 0}}}, "top_over_the_element_eV": {"count": 6, "r²SCAN's_range": [0.32], "r²SCAN's_standard_error": 0.33, "methods'_agreement_beyond_0.05_eV": {"on_each_member's_sign": {"agree": 6, "disagree": 0}, "on_each_pair's_order": {"agree": 14, "disagree": 1}}}}, "voids": [{"cell": 1, "took_the_site_of_a_host_atom": "Ni", "solution_energy_eV": {"r²SCAN": -0.34, "PBEsol": -0.32, "RPBE": -0.3}, "barrier_eV": {"r²SCAN": 1.26, "PBEsol": 1.33, "RPBE": 1.23}, "top_over_the_element_eV": {"r²SCAN": 0.92, "PBEsol": 1.01, "RPBE": 0.93}, "end_over_start_eV": {"r²SCAN": 0.37, "PBEsol": 0.35, "RPBE": 0.35}, "log10_of_the_hop's_rate_per_s": {"100 °C": {"r²SCAN": -4.1, "PBEsol": -5.0, "RPBE": -3.7, "spread": 1.3}, "400 °C": {"r²SCAN": 3.7, "PBEsol": 3.2, "RPBE": 4.0, "spread": 0.8}}, "in_r²SCAN": {"start's_distance_from_the_void_Å": 1.3, "at_the_start": {"neighbours": {"Ni": {"count": 5, "shortest_Å": 2.45, "mean_Å": 2.64}, "Ta": {"count": 7, "shortest_Å": 2.57, "mean_Å": 2.84}}, "charge_e": -1.43, "volume_Å³": 19.3, "moment_μB": 0.0}, "host_atoms_displaced_over_1_Å_at_the_start": {"Ni": 2}, "rise_in_the_cell's_pressure_on_insertion_GPa": 2.4, "estimated_change_at_a_relaxed_volume_eV": {"solution_energy": -0.11, "barrier": -0.08}, "at_the_top": {"neighbours": {"Ni": {"count": 4, "shortest_Å": 2.4, "mean_Å": 2.52}, "Ta": {"count": 6, "shortest_Å": 2.53, "mean_Å": 2.74}}, "charge_e": -1.5, "volume_Å³": 19.2, "moment_μB": 0.0}, "moving_most_across_the_top": "the guest", "at_the_end": {"neighbours": {"Ni": {"count": 5, "shortest_Å": 2.47, "mean_Å": 2.58}, "Ta": {"count": 7, "shortest_Å": 2.55, "mean_Å": 2.96}}, "charge_e": -1.27, "volume_Å³": 18.9, "moment_μB": 0.0}, "jump_Å": 2.88, "neighbours_left_behind": 6, "other_atoms_that_moved_over_1_Å": ["Ni 1.9", "Ta 1.3"], "band": [[0.0, 0.0], [0.2, 0.08], [0.6, 0.46], [1.2, 0.92], [1.5, 1.02], [1.8], [2.1, 0.9], [2.4, 0.47], [2.5, 0.24], [2.6, 0.23], [2.9, 0.26]], "band's_warnings": ["neb_end_point"], "other_bands'_tops_eV": ["1.06", "1.37", "1.46", "1.56 (unfinished)", "1.73 (unfinished)"], "moved_with_spin": false, "rise_in_the_cell's_pressure_from_start_to_top_GPa": 0.7}}, {"cell": 1, "solution_energy_eV": {"r²SCAN": -0.52, "PBEsol": -0.5, "RPBE": -0.49}, "barrier_eV": {"r²SCAN": 0.84, "PBEsol": 0.85, "RPBE": 0.78}, "top_over_the_element_eV": {"r²SCAN": 0.32, "PBEsol": 0.35, "RPBE": 0.28}, "end_over_start_eV": {"r²SCAN": 0.55, "PBEsol": 0.52, "RPBE": 0.54}, "log10_of_the_hop's_rate_per_s": {"100 °C": {"r²SCAN": 1.6, "PBEsol": 1.4, "RPBE": 2.4, "spread": 1.0}, "400 °C": {"r²SCAN": 6.9, "PBEsol": 6.8, "RPBE": 7.3, "spread": 0.5}}, "in_r²SCAN": {"start's_distance_from_the_void_Å": 0.7, "at_the_start": {"neighbours": {"Ni": {"count": 4, "shortest_Å": 2.46, "mean_Å": 2.65}, "Ta": {"count": 7, "shortest_Å": 2.51, "mean_Å": 2.81}}, "charge_e": -1.53, "volume_Å³": 19.8, "moment_μB": 0.0}, "host_atoms_displaced_over_1_Å_at_the_start": {"Ni": 1}, "rise_in_the_cell's_pressure_on_insertion_GPa": 2.39, "estimated_change_at_a_relaxed_volume_eV": {"solution_energy": -0.11, "barrier": -0.02}, "at_the_top": {"neighbours": {"Ni": {"count": 4, "shortest_Å": 2.56, "mean_Å": 2.68}, "Ta": {"count": 7, "shortest_Å": 2.48, "mean_Å": 2.84}}, "charge_e": -1.44, "volume_Å³": 19.9, "moment_μB": 0.0}, "moving_most_across_the_top": "the guest", "at_the_end": {"neighbours": {"Ni": {"count": 4, "shortest_Å": 2.61, "mean_Å": 2.67}, "Ta": {"count": 6, "shortest_Å": 2.58, "mean_Å": 2.71}}, "charge_e": -1.54, "volume_Å³": 20.3, "moment_μB": 0.0}, "jump_Å": 2.3, "neighbours_left_behind": 5, "other_atoms_that_moved_over_1_Å": ["Ta 1.9", "Ta 1.9", "Ta 1.1"], "band": [[0.0, 0.0], [0.1, 0.1], [0.2, 0.21], [0.5, 0.19], [0.7, 0.17], [0.8, 0.51], [1.2, 0.66], [1.6, 0.79], [2.0, 0.61], [2.2, 0.55], [2.3, 0.53]], "other_bands'_tops_eV": ["0.79", "1.88 (unfinished)", "1.98 (unfinished)"], "moved_with_spin": false, "rise_in_the_cell's_pressure_from_start_to_top_GPa": 0.21}}, {"cell": 2, "took_the_site_of_a_host_atom": "Ta", "solution_energy_eV": {"r²SCAN": -1.01, "PBEsol": -0.95, "RPBE": -0.85}, "barrier_eV": {"r²SCAN": 1.72, "PBEsol": 1.78, "RPBE": 1.46}, "top_over_the_element_eV": {"r²SCAN": 0.71, "PBEsol": 0.83, "RPBE": 0.61}, "end_over_start_eV": {"r²SCAN": 0.0, "PBEsol": 0.01, "RPBE": 0.0}, "log10_of_the_hop's_rate_per_s": {"100 °C": {"r²SCAN": -10.4, "PBEsol": -11.2, "RPBE": -6.9, "spread": 4.3}, "400 °C": {"r²SCAN": 0.3, "PBEsol": -0.2, "RPBE": 2.2, "spread": 2.4}}, "in_r²SCAN": {"start's_distance_from_the_void_Å": 1.5, "at_the_start": {"neighbours": {"Ni": {"count": 3, "shortest_Å": 2.72, "mean_Å": 2.73}, "Ta": {"count": 8, "shortest_Å": 2.61, "mean_Å": 2.89}}, "charge_e": -1.5, "volume_Å³": 21.1, "moment_μB": 0.0}, "host_atoms_displaced_over_1_Å_at_the_start": {"Ni": 2, "Ta": 2}, "rise_in_the_cell's_pressure_on_insertion_GPa": 2.37, "estimated_change_at_a_relaxed_volume_eV": {"solution_energy": -0.11, "barrier": -0.08}, "at_the_top": {"neighbours": {"Ni": {"count": 5, "shortest_Å": 2.44, "mean_Å": 2.57}, "Ta": {"count": 5, "shortest_Å": 2.49, "mean_Å": 2.71}}, "charge_e": -1.37, "volume_Å³": 19.0, "moment_μB": 0.0, "cell's_moment_μB": 0.7}, "moving_most_across_the_top": "the guest", "at_the_end": {"neighbours": {"Ni": {"count": 6, "shortest_Å": 2.4, "mean_Å": 2.64}, "Ta": {"count": 7, "shortest_Å": 2.54, "mean_Å": 2.96}}, "charge_e": -1.29, "volume_Å³": 19.3, "moment_μB": 0.0, "cell's_moment_μB": 0.7}, "jump_Å": 3.05, "neighbours_left_behind": 7, "other_atoms_that_moved_over_1_Å": ["Ni 2.9", "Ta 2.0", "Ni 1.1"], "band": [[0.0, 0.0], [0.3, 0.17], [0.3, 0.59], [1.1, 1.3], [1.5, 0.89], [1.9, 1.08], [2.7, 1.88], [3.3, 1.65], [3.3, 1.56], [3.1, 1.18], [3.0, 0.13]], "other_bands'_tops_eV": ["2.30", "2.61 (unfinished)", "2.63 (unfinished)", "2.67 (unfinished)", "2.80 (unfinished)", "3.00 (unfinished)"], "moved_with_spin": false, "rise_in_the_cell's_pressure_from_start_to_top_GPa": 0.78}}, {"cell": 2, "took_the_site_of_a_host_atom": "Ni", "solution_energy_eV": {"PBEsol": -0.97, "RPBE": -0.87}, "barrier_eV": {"r²SCAN": 2.3, "PBEsol": 2.24, "RPBE": 1.93}, "top_over_the_element_eV": {"r²SCAN": 1.24, "PBEsol": 1.27}, "end_over_start_eV": {"r²SCAN": 1.45, "PBEsol": 1.28, "RPBE": 1.13}, "log10_of_the_hop's_rate_per_s": {"100 °C": {"r²SCAN": -18.2, "PBEsol": -17.4, "RPBE": -13.2, "spread": 5.0}, "400 °C": {"r²SCAN": -4.1, "PBEsol": -3.7, "RPBE": -1.3, "spread": 2.8}}, "in_r²SCAN": {"start's_distance_from_the_void_Å": 1.7, "at_the_start": {"neighbours": {"Ni": {"count": 4, "shortest_Å": 2.46, "mean_Å": 2.61}, "Ta": {"count": 7, "shortest_Å": 2.63, "mean_Å": 2.81}}, "charge_e": -1.53, "volume_Å³": 20.3, "moment_μB": 0.0}, "host_atoms_displaced_over_1_Å_at_the_start": {"Ni": 1, "Ta": 1}, "rise_in_the_cell's_pressure_on_insertion_GPa": 2.3, "estimated_change_at_a_relaxed_volume_eV": {"solution_energy": -0.1, "barrier": -0.12}, "at_the_top": {"neighbours": {"Ni": {"count": 5, "shortest_Å": 2.39, "mean_Å": 2.51}, "Ta": {"count": 5, "shortest_Å": 2.46, "mean_Å": 2.81}}, "charge_e": -1.25, "volume_Å³": 19.2, "moment_μB": 0.0}, "moving_most_across_the_top": "Ni, 2.4 Å from the guest", "at_the_end": {"neighbours": {"Ni": {"count": 7, "shortest_Å": 2.46, "mean_Å": 2.6}, "Ta": {"count": 4, "shortest_Å": 2.54, "mean_Å": 2.74}}, "charge_e": -1.16, "volume_Å³": 18.7, "moment_μB": 0.0}, "jump_Å": 2.5, "neighbours_left_behind": 6, "other_atoms_that_moved_over_1_Å": ["Ni 2.1", "Ni 1.7"], "band": [[0.0, 0.0], [1.3, 1.61], [1.8, 1.0], [1.8, 1.18], [1.8, 2.04], [1.8, 2.09], [1.8, 1.53], [2.2, 1.51], [2.6, 1.44], [2.6, 1.71], [2.5, 1.28]], "other_bands'_tops_eV": ["2.10", "2.10", "2.48", "2.48 (unfinished)"], "moved_with_spin": false}}, {"cell": 3, "took_the_site_of_a_host_atom": "Ni", "solution_energy_eV": {"r²SCAN": -1.31, "PBEsol": -1.16, "RPBE": -1.2}, "barrier_eV": {"r²SCAN": 2.57, "PBEsol": 2.5, "RPBE": 2.2}, "top_over_the_element_eV": {"r²SCAN": 1.26, "PBEsol": 1.34, "RPBE": 1.0}, "end_over_start_eV": {"r²SCAN": 1.86, "PBEsol": 1.81, "RPBE": 1.6}, "log10_of_the_hop's_rate_per_s": {"100 °C": {"r²SCAN": -21.9, "PBEsol": -20.9, "RPBE": -16.8, "spread": 5.1}, "400 °C": {"r²SCAN": -6.1, "PBEsol": -5.6, "RPBE": -3.3, "spread": 2.8}}, "in_r²SCAN": {"start's_distance_from_the_void_Å": 1.9, "at_the_start": {"neighbours": {"Ni": {"count": 5, "shortest_Å": 2.48, "mean_Å": 2.56}, "Ta": {"count": 7, "shortest_Å": 2.65, "mean_Å": 2.88}}, "charge_e": -1.35, "volume_Å³": 19.4, "moment_μB": 0.0, "atoms_near": "Ni -2.06 -0.09 1.37; Ni 1.27 0.57 -2.05; Ni 2.47 0.73 0.06; Ni 0.17 -1.82 -1.85; Ta 1.43 -0.48 2.19; Ni -0.54 -2.19 1.43; Ta -1.12 0.40 -2.45; Ta 0.72 2.69 -0.36; Ta -0.51 1.94 2.00; Ta -2.21 -1.76 -0.48; Ta 2.42 -1.76 -0.63; Ta -2.35 2.23 -0.26"}, "host_atoms_displaced_over_1_Å_at_the_start": {"Ni": 2}, "rise_in_the_cell's_pressure_on_insertion_GPa": 2.56, "estimated_change_at_a_relaxed_volume_eV": {"solution_energy": -0.13, "barrier": -0.09}, "at_the_top": {"neighbours": {"Ni": {"count": 6, "shortest_Å": 2.45, "mean_Å": 2.65}, "Ta": {"count": 5, "shortest_Å": 2.54, "mean_Å": 2.77}}, "charge_e": -1.28, "volume_Å³": 18.8, "moment_μB": 0.0}, "moving_most_across_the_top": "the guest", "at_the_end": {"neighbours": {"Ni": {"count": 6, "shortest_Å": 2.6, "mean_Å": 2.7}, "Ta": {"count": 7, "shortest_Å": 2.58, "mean_Å": 2.83}}, "charge_e": -1.41, "volume_Å³": 18.9, "moment_μB": 0.0}, "jump_Å": 2.57, "neighbours_left_behind": 6, "other_atoms_that_moved_over_1_Å": ["Ni 2.8", "Ni 2.5", "Ni 1.6"], "band": [[0.0, 0.0], [0.6, 1.24], [1.0, 2.21], [1.3, 1.83], [1.3, 2.05], [1.8, 2.55], [2.2, 2.1], [2.5, 2.28], [2.7, 2.2], [2.7, 2.24], [2.6, 1.85]], "other_bands'_tops_eV": ["2.67", "3.06", "3.06 (unfinished)", "3.07 (unfinished)", "3.10 (unfinished)"], "proposed_paths_that_gave_no_band": 1, "moved_with_spin": false, "rise_in_the_cell's_pressure_from_start_to_top_GPa": 0.78}}, {"cell": 3, "took_the_site_of_a_host_atom": "Ni", "solution_energy_eV": {"r²SCAN": -1.19, "PBEsol": -1.05, "RPBE": -1.14}, "end_over_start_eV": {"PBEsol": 2.88}, "log10_of_the_hop's_rate_per_s": {"100 °C": {"r²SCAN": -39.4, "PBEsol": -40.2, "RPBE": -36.2, "spread": 4.0}, "400 °C": {"r²SCAN": -15.8, "PBEsol": -16.3, "RPBE": -14.1, "spread": 2.2}}, "in_r²SCAN": {"start's_distance_from_the_void_Å": 1.9, "at_the_start": {"neighbours": {"Ni": {"count": 5, "shortest_Å": 2.56, "mean_Å": 2.71}, "Ta": {"count": 7, "shortest_Å": 2.63, "mean_Å": 2.79}}, "charge_e": -1.52, "volume_Å³": 19.6, "moment_μB": 0.0, "atoms_near": "Ni -0.18 2.34 1.03; Ni -0.88 -0.64 -2.32; Ni -0.25 -2.46 -0.85; Ta 1.76 -1.00 -1.68; Ta -0.54 0.33 2.56; Ta -1.37 1.73 -1.50; Ta 2.14 1.08 1.21; Ta -2.53 -0.94 0.21; Ni -0.72 -2.07 1.67; Ta 1.78 -2.17 0.94; Ni -2.44 1.55 0.91; Ta 1.33 2.73 -1.10; Ni 3.07 1.10 -1.30"}, "host_atoms_displaced_over_1_Å_at_the_start": {"Ni": 1}, "rise_in_the_cell's_pressure_on_insertion_GPa": 2.62, "estimated_change_at_a_relaxed_volume_eV": {"solution_energy": -0.14, "barrier": -0.14}, "at_the_top": {"neighbours": {"Ni": {"count": 4, "shortest_Å": 2.43, "mean_Å": 2.56}, "Ta": {"count": 7, "shortest_Å": 2.53, "mean_Å": 2.86}}, "charge_e": -1.42, "volume_Å³": 19.6, "moment_μB": 0.0}, "moving_most_across_the_top": "the guest", "at_the_end": {"neighbours": {"Ni": {"count": 5, "shortest_Å": 2.43, "mean_Å": 2.54}, "Ta": {"count": 6, "shortest_Å": 2.62, "mean_Å": 2.77}}, "charge_e": -1.4, "volume_Å³": 19.0, "moment_μB": 0.0}, "jump_Å": 2.68, "neighbours_left_behind": 6, "other_atoms_that_moved_over_1_Å": ["Ni 2.3", "Ta 2.3", "Ni 2.3", "Ta 2.0", "Ni 1.0"], "band": [[0.0, 0.0], [0.3, 0.82], [0.7, 2.51], [1.1, 3.52], [1.7, 3.81], [2.4, 3.11], [2.7, 2.9]], "other_bands'_tops_eV": ["4.15", "4.22", "4.48", "4.21 (unfinished)", "4.62 (unfinished)", "4.78 (unfinished)"], "moved_with_spin": false, "rise_in_the_cell's_pressure_from_start_to_top_GPa": 1.11}}], "run_times": ["a search for paths on the learned potential PET-MAD-S 1.6 (101 atoms): 3,682 s on 16 vCPUs (AMD EPYC).", "r²SCAN relaxations and elastic bands in our DFT code, for a guest in a void, 19 runs (101 atoms): 39 to 210 s each on one H100.", "searches for saddles and their ends with a learned potential, and not DFT, 8 runs (101 atoms): 52 to 163 s each on one shared H100.", "searches for lower electronic states, and single points in r²SCAN, PBEsol and RPBE, in our DFT code, 6 runs (101 atoms): 172 to 313 s each on one H100.", "a search for paths on the learned potential PET-MAD-S 1.6, 2 runs (101 atoms): 1,297 to 1,358 s each on 4 vCPUs (AMD EPYC).", "r²SCAN relaxation of an element's crystal in our DFT code (1 atoms): 10 s on 8 vCPUs (AMD EPYC).", "PBEsol relaxation of an element's crystal in our DFT code (1 atoms): 7 s on 8 vCPUs (AMD EPYC).", "RPBE relaxation of an element's crystal in our DFT code (1 atoms): 7 s on 8 vCPUs (AMD EPYC).", "searches for lower electronic states, and single points in r²SCAN, PBEsol and RPBE, in our DFT code, 3 runs (100 atoms): 2,131 to 3,265 s each on 16 vCPUs (AMD EPYC)."]}